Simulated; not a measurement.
{"formula": "V2C", "space_group": "Pnma", "property": "optical response and colour of a metal", "method": {"name": "r²SCAN", "program": "dft", "known_error": "In our tests on 21 metals, its reflectance near 633 nm missed the measured one by 4 percentage points in the median, but by 19 to 28 in copper, TiN and AuAl₂, and in an earlier test by 38 in VN."}, "notes": ["The spectrum is that of independent particles, without local fields or spin–orbit coupling. The free electrons' damping isn't calculated, but taken as 0.1 eV. The transitions between bands are smeared by 0.1 eV, and their lifetimes, which would smooth peaks and dips, are left out.", "A reflectance is a flat surface's at normal incidence, and the colour is that of its mirror reflection in daylight. They and ε are means over polarisations. The film is free-standing and has that mean ε, and the sunlight is AM1.5G. The sphere is far smaller than the wavelength, and a value for a range is a mean over photon energy.", "The lowest plasmon is taken as the first energy at which ε₁ rises through zero with an ε₂ under 2, or under 5 if that zero is sharp. The strongest peak of energy loss can lie far higher. Over 8 eV ε₁ often grazes zero, so the plasmon can be many eV wide, and another zero could have counted. Its energy hasn't been tested against measurement."], "values": {"unscreened_plasma_energy_of_free_electrons_eV": 2.08, "least_unscreened_plasma_energy_over_polarisations_eV": 2.01, "polarisation_of_plasmon_and_onset": "none, as they are those of the mean ε", "lowest_plasmon_eV": 12.84, "interband_onset_eV": null, "reflectance_percent": {"450 nm": 54, "550 nm": 56, "633 nm": 57, "650 nm": 57}, "permittivity_at_633_nm": {"ε1": 4.7, "ε2": 28}, "interband_ε2": {"0.5 eV": 70, "0.75 eV": 57, "1 eV": 45, "1.25 eV": 36, "1.5 eV": 32, "2 eV": 27, "3 eV": 21, "5 eV": 8.9}, "colour_CIELAB": {"L*": 80, "a*": 0, "b*": 1, "C*": 1}, "sunlight_absorbed_by_an_opaque_piece_percent": 41, "daylight_through_a_10_nm_film_percent": 17, "width_of_hyperbolic_range_eV": 0.0, "absorption_of_a_small_sphere_in_water_um2_per_um3": {"400 to 700 nm": 11, "700 to 1350 nm": 3.9}, "mean_interband_ε2_from_800_to_2500_nm": 46}, "structure": {"cell": {"a": 10.042, "b": 2.852, "c": 4.513}, "sites": [["V", "4c", 0.0465, 0.25, 0.2481], ["V", "4c", 0.2013, 0.25, 0.7294], ["C", "4c", 0.3738, 0.25, 0.4892]], "relaxed_in": "r²SCAN", "starting_structure": "a calculated one from the Alexandria database"}, "ground_state": {"method": "r²SCAN", "program": "dft", "energy_above_hull_meV_per_atom": 0, "magnetic_order": "none"}, "notes_on_the_results": {"notes": ["The free electrons' plasma energy is 2.08 eV (2.0 along a, 2.1 along b and 2.1 along c). The mean ε₁ first rises through zero at 0.17 eV, but with an ε₂ of 189 that is too damped to count as a plasmon. The lowest zero that is sharp, or has little loss, is the plasmon at 12.84 eV.", "Up to 8 eV, the mean ε₂ of the transitions between bands has a local peak of 12 at 5.8 eV. It is already over 1 at 0.3 eV, the lowest energy that is looked at, so no onset is given. A clear window, in which it stays under 1 just above the plasmon, is looked for only where the plasmon lies under 5 eV.", "At 633 nm, depending on the polarisation, it reflects 58% along a, 58% along b and 54% along c, a contrast of 4 points.", "The absorption of a small sphere of it in water has no strong, clear peak between 0.5 and 5 eV, but rises to 53 μm² per μm³ by 5 eV. The sphere's plasmon needs ε₁ near −3.5 and a small ε₂.", "From 4.53 eV to 5.21 eV, ε₁ is negative for one polarisation and positive for another, and that is the widest of several such stretches. But to count as hyperbolic it has to be larger in size than ε₂ in both, and no such range is 0.05 eV wide. Within that stretch it comes nearest at 5.11 eV, where ε is 0.42 + 10i along a, 0.79 + 8.0i along b and −0.91 + 9.0i along c."]}, "run_times": {"this_property": ["r²SCAN single point with independent-particle optics (12 atoms, 462 k-points, 84 empty bands): 44 min on 4 vCPUs (AMD EPYC)."]}}